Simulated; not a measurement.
{"formula": "CsSr2NpO5", "space_group": "Immm", "property": "altermagnetism and spin splitting", "method": {"name": "r²SCAN+U (U = 1 eV on Np)", "program": "dft", "known_error": "Its classing of a given order agreed with a second analysis for all 137 antiferromagnets in our tests, so it is as sure as the calculated order and structure."}, "notes": ["The values leave out spin–orbit coupling.", "The remaining notes are on the crystal's structure and ground state.", "The moments on neptunium are the spins alone, without the orbital moment, which opposes the spin and is usually as large or larger. The real moments on neptunium, and their order, may be quite different, or they may vanish.", "With spin–orbit coupling a gap in r²SCAN+U is usually too narrow, so it needn't be nearer the real one than the gap without.", "r²SCAN+U can choose the wrong magnetic order, or give one to a crystal that really has none."], "structure": {"cell": {"a": 4.42, "b": 6.458, "c": 11.578}, "sites": [["Cs", "2a", 0, 0, 0], ["Sr", "4j", 0.5, 0, 0.277], ["Np", "2c", 0.5, 0.5, 0], ["O", "2d", 0.5, 0, 0.5], ["O", "8l", 0, 0.2148, 0.3614]], "relaxed_in": "r²SCAN+U (U = 1 eV on Np)", "starting_structure": "a calculated one from the Alexandria database"}, "values": {"is_altermagnet": false, "largest_spin_moment_within_a_sphere_μB": 1.83}, "ground_state": {"method": "r²SCAN+U", "program": "dft", "energy_above_hull_meV_per_atom": 21, "magnetic_order": "antiferromagnetic"}, "notes_on_the_results": {"notes": ["In the calculated order, spins are opposed in all of the Np–Np pairs at 4.42 Å. The real crystal's pattern can be another.", "It isn't an altermagnet, since a translation takes one spin's atoms to the other's, which makes the two spins' bands the same at every k-point. None of the orders that were searched is one."]}}